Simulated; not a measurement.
{"fragment": "PF2O", "formula": "POF2", "face": "Rh(111)", "about": "Part of a network of reactions for the thermal atomic layer deposition of Rh on itself. The slab was cut from the crystal at rev-vdW-DF2's lattice (a = 3.811 Å), and is 6.6 Å thick, with its lowest 50% of atoms held. In rev-vdW-DF2's tests of this slab with Cl, CO and an adatom, a finer k-mesh than the energies' moved an energy of adsorption by up to 0.01 eV (0.6%), a wider cell (where the site was the same) by 0.04 eV (2.1%), and more held layers by 0.06 eV (3.0%), where the percentages are of those energies' mean size. The clean slab has no moment in rev-vdW-DF2, but r²SCAN+rVV10 has a magnetic state that is 3 meV an atom lower, which isn't used.", "method": "Plane-wave PAW DFT. rev-vdW-DF2 made the structures and vibrations, from starts that learned potentials proposed, and r²SCAN+rVV10, optB88-vdW and RPBE are single points on those structures. optB88-vdW is close kin to rev-vdW-DF2, so their agreement shows little, and RPBE has no dispersion, so it binds large fragments too weakly. A star marks what is adsorbed. Each fragment is alone in its cell on a clean face, where a film that grows is crowded and rough. Energies are electronic, with no zero-point energy unless they say so. The slab is Rh64, with its lowest 32 atoms held, in a cell of 1.01 nm² by 22.5 Å, with a dipole correction. Its k-mesh is 2×2 shifted for structures and 3×3 shifted for energies, which are extrapolated from a Gaussian smearing of 0.2 eV. Each energy had a search for lower electronic states. rev-vdW-DF2's also tested for a magnet, and the other methods have spin only where it found one. Free molecules and solids were relaxed in rev-vdW-DF2 too, in cells and meshes of their own, and each method has one cutoff for them and the slab. Atoms count as bonded within 1.22 times the sum of their covalent radii plus 0.1 Å, and hollows of different stacking aren't told apart. Wavenumbers are with the slab held still, so by the reduced mass the stretch of a bond to one of its atoms is too low, by up to about half where that atom is much the lighter.", "search": "The learned potential PET-MAD relaxed 112 starts, which were made by docking it at random sites. It then tried 64 changes to the lowest. Another learned potential relaxed 144 more starts. DFT relaxed 2 of the proposed structures.", "known_errors": ["Against 9 binding energies of H, O and small molecules on Ru, Rh and Ir, derived from measurements, the mean absolute error was 0.33 eV (29% of the mean size) in rev-vdW-DF2, 0.49 (43%) in r²SCAN+rVV10, 0.33 (29%) in optB88-vdW and 0.29 (25%) in RPBE. In rev-vdW-DF2, all of them were too strong. RPBE's error is mostly that of NH₃ and two alkanes, which it binds too weakly or not at all. In rev-vdW-DF2, 7 differences between them of over 0.2 eV (0.61 on average) were 25% off, and 100% had the right sign. So rev-vdW-DF2 missed our pass mark (0.2 eV and 25%, with differences under 50% off and 85% right in sign). Trends between faces are barely tested. No measured case had a halogen, a precursor or a large ligand, or was on Mo or a compound.", "A random 75 early fragments were searched again, about three times as hard and from another seed. In rev-vdW-DF2 that found a state over 0.1 eV lower (3% of a mean formation energy) in 6 of them, by at most 0.8 eV. The larger ones among them had had about 50 to 65 starts on PET-MAD, where later ones have 112."], "first_starts_that_became_something_else_on_PET-MAD": {"PFO* + F*": 8, "PF2* + O*": 1}, "formation_energy_eV": {"reaction": "H2O(g) + PH3(g) + 2 HF(g) → PF2O* + 3.5 H2(g)", "rev-vdW-DF2": -2.93, "r²SCAN+rVV10": -3.38, "optB88-vdW": -3.08, "RPBE": -1.81, "range": "1.57 eV, 56% of their mean size (0.45 eV without RPBE)", "signs": "agree"}, "in_rev-vdW-DF2": {"bonded": "O to 1 Rh; P to 2 Rh", "bonds_to_the_slab_Å": {"O1–Rh(s)": [2.13], "P2–Rh(s)": [2.2, 2.84]}, "own_bonds_Å": {"O1–P2": 1.54, "P2–F3": 1.58, "P2–F4": 1.58}, "bader_charge_e": -0.29, "bader_charges_e": {"O1": -1.3, "P2": 2.6, "F3": -0.8, "F4": -0.8}, "work_function_eV": {"clean": 5.43, "with_it": 5.83}, "d_band_centre_of_the_bonded_atoms_when_clean_eV": -1.77, "largest_move_of_a_slab_atom_Å": 0.11, "wavenumbers_cm-1": "38 62 100 160 182 280 340 383 538 796 803 981", "poses_and_their_eV_above_it_on_the_structures_mesh": [["O to 1 Rh; P to 2 Rh", 0.0], ["O to 2 Rh; P to 3 Rh", 0.11]], "structure_Å": "O1 0.00 0.00 2.16; P2 1.54 -0.03 2.16; F3 2.02 1.13 3.11; F4 1.97 -1.23 3.10; Rh(s) -0.38 -0.05 0.07; Rh(s) 2.36 -0.05 0.11"}, "run_times": ["a search for a fragment's poses with the learned potential PET-MAD (68 atoms): 566 s on 16 vCPUs (AMD EPYC).", "relaxations with a learned potential, and not DFT (68 atoms): 16 s on one shared H100.", "rev-vdW-DF2 relaxation of a slab, 3 runs (64 to 68 atoms): 27 to 98 s each on 16 vCPUs (AMD EPYC).", "rev-vdW-DF2 single point on a slab, with a search for lower electronic states, 3 runs (64 to 68 atoms): 21 to 301 s each on 16 vCPUs (AMD EPYC).", "r²SCAN+rVV10 single point on a slab, with a search for lower electronic states, 2 runs (64 to 68 atoms): 103 to 141 s each on 16 vCPUs (AMD EPYC).", "optB88-vdW single point on a slab, with a search for lower electronic states, 2 runs (64 to 68 atoms): 43 to 53 s each on 16 vCPUs (AMD EPYC).", "RPBE single point on a slab, with a search for lower electronic states, 2 runs (64 to 68 atoms): 26 to 46 s each on 16 vCPUs (AMD EPYC).", "rev-vdW-DF2 force constants of an adsorbate by finite differences in the DFT code (68 atoms): 429 s on 16 vCPUs (AMD EPYC)."]}